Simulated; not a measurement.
{"formula": "ZrP2Se6", "space_group": "R3", "property": "Seebeck coefficient against doping and temperature", "of": {"carriers": "holes"}, "method": {"name": "Boltzmann equation at a constant relaxation time, on r²SCAN's bands with spin–orbit coupling and without rVV10", "program": "The DFT code and BoltzTraP2 26.3.1", "known_error": "In our only tests with gaps over 1 eV in r²SCAN, on three oxides and TiCoSb, whose gaps reach 2.2 eV, it fell short of all 14 measured coefficients, typically by a third."}, "notes": ["BoltzTraP2 interpolated the bands from 159 k-points that symmetry leaves distinct, and misses further points near the edges by about 1 meV.", "Each mass is that of one parabolic band with as many holes and the same conductivity or Seebeck coefficient.", "The values without an axis are for grains of all orientations side by side.", "While one sign of carrier conducts, the coefficient depends on how the relaxation time changes with energy, and not on its length. The second set of values has scattering in proportion to the density of states, which in doped crystals missed measurements by more, nearly always falling short, and sometimes had the wrong sign.", "The highest power factor is sought among the dopings of 10¹⁷ to 10²¹ per cm³ that give the coefficient the carriers' own sign, and leave the Fermi level within 0.5 eV of the gap.", "Doping only moves the Fermi level in the static crystal's bands, which is crude at 10²¹ per cm³. Phonon drag and polarons are left out, and whether the crystal can be so doped or so heated isn't calculated.", "The remaining notes are on the crystal's structure and ground state.", "The gap in r²SCAN+rVV10 is typically 20 to 30% too narrow, by our tests."], "caution": "Some of these results are doubtful; see the notes after them.", "values": {"net_doping_per_cm3": [1e+18, 1e+19, 1e+20, 1e+21], "seebeck_coefficient_microvolt_per_K": {"300 K": [654, 456, 262, 93], "600 K": [726, 528, 330, 135], "900 K": [760, 562, 364, 166]}, "seebeck_coefficient_with_scattering_by_density_of_states_microvolt_per_K": {"300 K": [590, 393, 202, 55], "600 K": [681, 483, 287, 105], "900 K": [727, 529, 332, 140]}, "seebeck_coefficient_by_axis_microvolt_per_K": {"a": {"300 K": [653, 455, 261, 90], "600 K": [724, 526, 328, 134], "900 K": [758, 561, 362, 165]}, "c": {"300 K": [660, 462, 272, 110], "600 K": [739, 541, 343, 147], "900 K": [770, 572, 374, 175]}}, "conductivity_over_relaxation_time_1e18_per_ohm_m_s": {"300 K": [0.016, 0.16, 1.6, 13], "600 K": [0.012, 0.12, 1.2, 10], "900 K": [0.0094, 0.094, 0.93, 8.1]}, "conductivity_over_relaxation_time_by_axis_1e18_per_ohm_m_s": {"a": {"300 K": [0.022, 0.22, 2.1, 17], "600 K": [0.016, 0.16, 1.6, 13], "900 K": [0.012, 0.12, 1.2, 11]}, "c": {"300 K": [0.005, 0.05, 0.49, 4.5], "600 K": [0.0042, 0.041, 0.41, 3.7], "900 K": [0.0034, 0.034, 0.34, 3.0]}}, "undoped_seebeck_coefficient_microvolt_per_K": {"900 K": 44}, "undoped_seebeck_coefficient_with_scattering_by_density_of_states_microvolt_per_K": {"900 K": 45}, "undoped_seebeck_coefficient_by_axis_microvolt_per_K": {"a": {"900 K": 86}, "c": {"900 K": -193}}, "undoped_conductivity_over_relaxation_time_1e18_per_ohm_m_s": {"900 K": 0.0003}, "undoped_conductivity_over_relaxation_time_by_axis_1e18_per_ohm_m_s": {"a": {"900 K": 0.00038}, "c": {"900 K": 0.00014}}, "undoped_carriers_of_each_sign_per_cm3": {"900 K": 1.7e+16}, "fermi_level_below_the_valence_band_top_eV": {"300 K": [-0.13, -0.07, -0.01, 0.08], "600 K": [-0.33, -0.21, -0.09, 0.06], "900 K": [-0.54, -0.36, -0.18, 0.02]}, "conductivity_mass_in_electron_masses": {"300 K": [1.7, 1.7, 1.8, 2.2], "600 K": [2.3, 2.3, 2.4, 2.8], "900 K": [3.0, 3.0, 3.0, 3.5]}, "seebeck_mass_in_electron_masses": {"300 K": [3.5, 3.5, 3.5, 3.3], "600 K": [3.0, 3.0, 3.0, 2.6], "900 K": [2.6, 2.6, 2.6, 2.4]}, "highest_power_factor_over_relaxation_time_1e10_W_per_m_K2_s": {"300 K": 14, "600 K": 21, "900 K": 23}, "doping_at_that_power_factor_per_cm3": {"300 K": 4e+20, "600 K": 5e+20, "900 K": 7e+20}, "seebeck_coefficient_at_that_power_factor_microvolt_per_K": {"300 K": 156, "600 K": 187, "900 K": 193}, "gap_of_these_bands_eV": 1.72}, "structure": {"cell": {"a": 6.484, "c": 20.136}, "sites": [["Zr", "3a", 0, 0, 0], ["P", "3a", 0, 0, 0.2771], ["P", "3a", 0, 0, 0.387], ["Se", "9b", 0.0028, 0.3598, 0.752], ["Se", "9b", 0.0066, 0.6397, 0.5794]], "relaxed_in": "r²SCAN+rVV10", "starting_structure": "a calculated one from the Alexandria database"}, "ground_state": {"method": "r²SCAN+rVV10", "program": "dft", "energy_above_hull_meV_per_atom": 0, "magnetic_order": "none"}, "notes_on_the_results": {"notes": ["The bands have a gap of 1.72 eV, against a gap of 1.77 eV without spin–orbit coupling.", "Within 0.3 eV of their top, the valence bands have maxima at a point near k = (0.61, −0.31, 1) (6 valleys, in one spin–orbit branch), at a point near k = (0.6, −0.29, 0.85) (2 valleys, in one spin–orbit branch, 0.05 eV lower) and at Γ (one valley, 0.23 eV lower). Here k is in the reciprocal axes of the conventional cell. Valleys with a barrier of under 15 meV between them count as one. Where the coupling parts the spins, a valley that is named for a point may lie beside it.", "The undoped values hang on the gap, and the coefficient above all on the assumption that electrons and holes have the same relaxation time. At 900 K they hold only for a perfect crystal, since a real one's defects can outnumber so few carriers. At 900 K the coefficient can be tens of μV/K off, since the sums count no state over 18 kT from the Fermi level. At 300 and 600 K the gap is too wide for the sums to give them."]}, "run_times": {"this_property": ["r²SCAN single point, 2 runs (9 atoms): 6 s (50 k-points) and 17 s (196 k-points) on 4 vCPUs (AMD EPYC).", "r²SCAN single point with band energies, 3 runs (9 atoms, 50 k-points): from 10 s (bands at 30 k-points) to 17 s (bands at 65 k-points) on 4 vCPUs (AMD EPYC), summing to 41 s.", "r²SCAN+SOC single point with band energies, 2 runs (9 atoms, 50 k-points): 15 s (bands at 35 k-points) and 73 s (bands at 160 k-points) on 16 vCPUs (AMD EPYC).", "BoltzTraP2, band interpolation and Boltzmann transport (9 atoms, 20 bands, 159 irreducible k-points): 5 s on 4 vCPUs (AMD EPYC).", "BoltzTraP2, band interpolation and search for valleys (9 atoms, 20 bands, 159 irreducible k-points): 3 s on 4 vCPUs (Intel Xeon).", "Together these used 28 vCPU-minutes."]}}